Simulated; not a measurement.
{"formula": "Tl3Cd2NiF9", "space_group": "P-3m1", "property": "orbital make-up of the electronic states", "method": {"name": "r²SCAN+U (U = 2.4 eV on Ni), with Löwdin's projections of the states", "program": "our DFT code", "known_error": "In our tests on eleven compounds of Cr to Ni, VASP's U, which acts on other orbitals than our DFT code's, gave the d states 1 to 9 points more of the valence edge, in one made the lowest empty state another band's, and moved the d states' centre up by up to 0.4 eV and the anion's p down by up to 0.6 in the five where those were compared, while another choice of orbitals often changes a share by 10 to 60% of itself."}, "notes": ["Our DFT code projects the states on free atoms' orbitals, made orthogonal by Löwdin's method, and our own script averages over energy, so counts and shares are approximate.", "A shell's centre is the mean energy of the middle 80% of its filled states, over all its element's atoms, and its marks are the means around their 10% and 90% points. Its count includes its share of the bonds, so a formally empty shell has one too.", "What a shell has below the lowest energy that is counted, as in the 2s bands of N, O and F, is left out, so its count can be short.", "In our tests against measurement (in arXiv:1505.05245 and arXiv:2007.11150), r²SCAN put the d states of Zn and Cd 1.6 to 3.2 eV too high.", "Energies are from the valence-band top, and states are counted down to −12 eV, or −17 for Tl 6s and Cd 4d. A shell may have gaps between its marks, so its centre is a mean and needn't be a level. Weight in a distant band can pull a mark far out, and the centre too.", "The U lowers the filled states of the shell that it acts on and raises the empty ones, so these figures depend on its size.", "The shares of the highest filled and the lowest empty state are means over any states that are degenerate with them. Those within 0.3 eV can differ, since a flatter band nearby can outweigh that state.", "The rest of the states lies in shells that aren't named, such as most elements' outer s, or in no orbital, as between the atoms. Most metals' empty p shells aren't projected on, so their neighbours' counts and shares take in part of that weight.", "These states are calculated without spin–orbit coupling, which would split Tl 6p.", "The remaining notes are on the crystal's structure and ground state.", "In our tests on five chlorides and bromides, the gap in r²SCAN with a U was up to 1.5 eV too narrow. We have tested no fluoride, whose gap may be several eV too narrow.", "With spin–orbit coupling a gap in r²SCAN+U is usually too narrow, so it needn't be nearer the real one than the gap without.", "r²SCAN+U can choose the wrong magnetic order, or give one to a crystal that really has none."], "caution": "The crystal's structure or ground state is in some doubt; see the notes after the results.", "structure": {"cell": {"a": 6.066, "c": 7.445}, "sites": [["Tl", "1a", 0, 0, 0], ["Tl", "2d", "1/3", "2/3", 0.3324], ["Cd", "2d", "1/3", "2/3", 0.8195], ["Ni", "1b", 0, 0, 0.5], ["F", "3e", 0.5, 0, 0], ["F", "6i", 0.1572, 0.8428, 0.6549]], "relaxed_in": "r²SCAN+U (U = 2.4 eV on Ni)", "starting_structure": "a calculated one from the Alexandria database"}, "values": {"filled_shells": {"Tl 6s": {"electrons_per_atom": 1.9, "centre_eV": -2.08, "lower_mark_eV": -4.3, "upper_mark_eV": -0.3}, "Tl 6p": {"electrons_per_atom": 0.5, "centre_eV": -2.9, "lower_mark_eV": -4.7, "upper_mark_eV": -1.4}, "Cd 4d": {"electrons_per_atom": 9.9, "centre_eV": -5.65, "lower_mark_eV": -6.5, "upper_mark_eV": -2.8}, "Ni 3d": {"electrons_per_atom": 8.1, "centre_eV": -1.59, "lower_mark_eV": -4.4, "upper_mark_eV": -0.2}, "F 2p": {"electrons_per_atom": 5.7, "centre_eV": -2.57, "lower_mark_eV": -4.8, "upper_mark_eV": -1.1}}, "shares_within_0.3_eV_of_the_valence_band_top_percent": {"Ni 3d": 45, "F 2p": 38, "Tl 6s": 14, "Cd 4d": 2, "Tl 6p": 1, "the rest": 1}, "shares_within_0.3_eV_of_the_conduction_band_bottom_percent": {"Tl 6p": 52, "Ni 3d": 15, "F 2p": 9, "Tl 6s": 1, "the rest": 23}, "shares_of_the_highest_filled_state_percent": {"F 2p": 62, "Ni 3d": 26, "Cd 4d": 11, "the rest": 1}, "shares_of_the_lowest_empty_state_percent": {"Tl 6p": 57, "Ni 3d": 12, "F 2p": 8, "the rest": 23}}, "ground_state": {"method": "r²SCAN+U", "program": "our DFT code", "energy_above_hull_meV_per_atom": 0, "magnetic_order": "antiferromagnetic"}, "notes_on_the_results": {"notes": ["The remaining notes are on the crystal's structure and ground state.", "The ground state's band edges weren't searched for again with spin–orbit coupling, so its gap with that may be too wide."]}, "run_times": {"this_property": ["Our DFT code, r²SCAN+U single point with density of states (30 atoms, 5×5×5 k-mesh, 11×11×11 k-mesh for the density of states, spin-polarised): 7.4 min on 16 vCPUs (Intel Xeon)."]}}